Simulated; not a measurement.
{"formula": "Li2IrSi3", "space_group": "P6_3/mmc", "property": "electron–phonon coupling and superconductivity", "method": {"name": "Harmonic phonons and their coupling to the electrons by linear response in PBEsol, with spin–orbit coupling, and then the isotropic Eliashberg equations, with an assumed μ* of 0.13, the conventional value (arXiv:cond-mat/9604124), which we take at the phonons' root mean square energy", "program": "dft", "known_error": "In our tests on 11 heavy superconductors it gave 0.4 to 3.4 times the measured transition temperatures, and typically 0.8 times."}, "notes": ["The mesh of phonons stands for a supercell 15 Å wide. The electrons' smearing of 0.4 eV, with which the phonons were calculated, can hide a weak charge-density wave. For the sums over the Fermi surface, the phonons and their coupling were interpolated onto a much denser mesh.", "Our own script gets the gap at 0 K, which is Δ and not 2Δ, from the isotropic transition by Mitrović's fit, the coherence length from that gap, and the penetration depth from λ and the plasma energy, as means over directions for a crystal without defects.", "It's in PBEsol since we don't run r²SCAN's linear response with spin–orbit coupling."], "caution": "Some of these results are doubtful; see the notes after them.", "values": {"electron_phonon_coupling_lambda": 0.5, "lambda_by_the_element_that_moves": {"Li": 0.09, "Ir": 0.13, "Si": 0.28}, "three_lowest_branches_share_of_lambda_percent": 15, "most_strongly_coupled_share_of_the_zone_that_gives_half_of_lambda_percent": 46, "superconducting_temperature_K": 1.7, "superconducting_temperature_at_other_mu_star_K": {"0.10": 3.0, "0.16": 0.87}, "superconducting_temperature_anisotropic_K": 1.8, "superconducting_temperature_by_mcmillans_formula_K": 2.0, "superconducting_temperature_by_allen_and_dynes_formula_K": 2.1, "superconducting_gap_meV": 0.26, "gap_spread_percent": 44, "london_penetration_depth_nm": 61, "coherence_length_nm": 290, "sommerfeld_coefficient_with_phonon_enhancement_mJ_per_K2_per_mol_of_formula_units": 5.9, "states_of_both_spins_at_fermi_level_per_eV_per_atom": 0.28, "plasma_energy_eV": 3.9, "root_mean_square_fermi_speed_1e6_m_per_s": 0.55, "coupling_weighted_logarithmic_mean_phonon_energy_meV": 24, "coupling_weighted_root_mean_square_phonon_energy_meV": 30, "lambda_times_mean_square_phonon_energy_meV2": 460, "phonon_energy_below_which_half_of_lambda_lies_meV": 25, "highest_phonon_energy_meV": 68}, "measured": ["Measured on Li2IrSi3 (trigonal, P31c): Sommerfeld coefficient 0.883 mJ/(K²·mol of atoms) (specific heat).", "Measured: electron–phonon coupling constant 0.52 (polycrystal, by McMillan's formula, McMillan formula from Tc = 3.7 K and calorimetric Debye temperature).", "Measured on Li2IrSi3 (phase not stated): superconducting temperature 3.8 K.", "Measured on Li2IrSi3 (trigonal, P31c): superconducting temperature 3.8 K (electrical resistivity)."], "structure": {"cell": {"a": 4.983, "c": 7.87}, "sites": [["Li", "4f", "1/3", "2/3", 0.0582], ["Ir", "2a", 0, 0, 0], ["Si", "6h", 0.829, 0.658, 0.25]], "relaxed_in": "r²SCAN", "starting_structure": "a calculated one from the Open Quantum Materials Database"}, "ground_state": {"method": "r²SCAN", "program": "dft", "energy_above_hull_meV_per_atom": 0, "magnetic_order": "none"}, "notes_on_the_results": {"notes": ["The values aren't for the structure given, but for the one to which it relaxes again in PBEsol without spin–orbit coupling, where its volume is 0.5% smaller.", "The anisotropic transition temperature is from equations that let the gap vary over the Fermi surface, and follow the density of states away from the Fermi level. At a quarter of that temperature, the middle 90% of the states at the Fermi level have gaps of 0.20 to 0.32 meV, a spread of 44% of their mean.", "With an eighth of the points on the mesh for the Fermi surface, λ comes out 5% lower, and the transition 0.4 K lower. That is usually mostly the coarser mesh's own error, and no error bar. The full mesh's density of states is within 3% of the converged one. The phonons' own mesh wasn't refined. At q = (0.5, 0, 0) and q = (0.5, 0, 0.5) in the reciprocal axes of the cell that is given, where a distortion would double the primitive cell, the phonons are merely interpolated, so an instability there could be missed."]}, "run_times": {"this_property": ["PBEsol single point, 2 runs (12 atoms): 3 s (75 k-points) and 10 s (700 k-points) on 4 vCPUs.", "PBEsol relaxation (12 atoms, 320 k-points, 5 steps): 15 s on 4 vCPUs (Intel Xeon Platinum 8375C).", "PBEsol+SOC DFPT electron–phonon coupling with its ground state, Boltzmann resistivity and Eliashberg equations (12 atoms, 144 k-points, 18-point q-mesh, 3,888-point fine k- and q-mesh): 4.6 h on 60 vCPUs (AMD EPYC).", "Together these used 279 vCPU-hours."]}}